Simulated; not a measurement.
{"formula": "MnPd14Ge", "space_group": "Amm2", "property": "Bader charges", "method": {"name": "r²SCAN, with Bader's analysis of the density", "program": "our DFT code", "known_error": "In our tests on over 100 crystals, our DFT code's and VASP's mean charges of an element differed by 0.01 e in the median, and by about 0.3 e at most, in perchlorates, where our DFT code's match a calculation with all the electrons."}, "notes": ["Sites are numbered by element in the order of the structure's list, and are given only where an element's atoms differ by 0.05 e or more.", "A Bader charge is not an oxidation state: in a salt it's usually smaller, and in an alloy it also counts how the atoms share the space.", "Our own script averages the atoms' charges, and gives any maximum of the density on a bond between two like atoms of a non-metal or metalloid to those atoms.", "Electrons between the atoms, as in an electride, count as an atom's unless the density has a maximum there.", "The remaining notes are on the crystal's structure and ground state.", "r²SCAN can give a metal moments that are too large, or that the real one lacks, and can choose the wrong order."], "values": {"mean_charges_e": {"Mn": 0.97, "Pd": -0.1, "Ge": 0.43}, "charges_of_unlike_sites_e": {"Pd1": -0.04, "Pd2": -0.03, "Pd3": -0.09, "Pd4": -0.03, "Pd5": -0.22, "Pd6": -0.03, "Pd7": -0.15}, "mean_basin_volumes_Å3": {"Mn": 10.4, "Pd": 15.3, "Ge": 13.4}}, "structure": {"cell": {"a": 8.973, "b": 5.669, "c": 9.376}, "sites": [["Mn", "2a", 0, 0, 0], ["Pd", "2b", 0.5, 0, 0.1332], ["Pd", "2b", 0.5, 0, 0.6361], ["Pd", "4c", 0.2509, 0, 0.8169], ["Pd", "4c", 0.2525, 0, 0.3121], ["Pd", "4d", 0, 0.248, 0.2582], ["Pd", "4e", 0.5, 0.249, 0.3868], ["Pd", "8f", 0.2358, 0.2447, 0.5629], ["Ge", "2a", 0, 0, 0.4975]], "relaxed_in": "r²SCAN", "starting_structure": "a calculated one from the Alexandria database"}, "ground_state": {"method": "r²SCAN", "program": "our DFT code", "energy_above_hull_meV_per_atom": 55, "magnetic_order": "antiferromagnetic"}, "run_times": {"this_property": ["Our DFT code, r²SCAN single point with Bader charges (32 atoms, 480 k-points, spin-polarised): 26 min on 16 vCPUs (Intel Xeon)."]}}